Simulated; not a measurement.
{"formula": "Ba2SrTeO6", "space_group": "C2/m", "property": "orbital make-up of the electronic states", "method": {"name": "r²SCAN, with Löwdin's projections of the states", "program": "our DFT code", "known_error": "In our tests on 61 crystals, our DFT code and VASP agreed within 0.05 eV on a centre and 1 point on a share nine times in ten, but another choice of orbitals often changes a share by 10 to 60% of itself, and typically moves a centre by 0.1 eV, or by 0.3 for an early metal's d and 0.7 for a metal's p."}, "notes": ["Our DFT code projects the states on free atoms' orbitals, made orthogonal by Löwdin's method, and our own script averages over energy, so counts and shares are approximate.", "A shell's centre is the mean energy of the middle 80% of its filled states, over all its element's atoms, and its marks are the means around their 10% and 90% points. Its count includes its share of the bonds, so a formally empty shell has one too.", "What a shell has below the lowest energy that is counted, as in the 2s bands of N, O and F, is left out, so its count can be short.", "Energies are from the valence-band top, and states are counted down to −12 eV, or −17 for Ba 5p and Te 5s. A shell may have gaps between its marks, so its centre is a mean and needn't be a level. Weight in a distant band can pull a mark far out, and the centre too.", "The shares of the highest filled and the lowest empty state are means over any states that are degenerate with them. Those within 0.3 eV can differ, since a flatter band nearby can outweigh that state.", "The empty d shells of Ba and Sr are projected on for the shares, and not for the counts.", "The d shells of Ba and Sr are wide enough to take in part of the neighbours' states, so their weight in the filled states can be too high.", "These states are calculated without spin–orbit coupling, which would split Ba 5p and Te 5p.", "The remaining notes are on the crystal's structure and ground state.", "The gap in r²SCAN is typically 20 to 30% too narrow, by our tests."], "caution": "Some of these results are doubtful; see the notes after them.", "structure": {"cell": {"a": 10.499, "b": 6.054, "c": 6.127, "beta": 125.22}, "sites": [["Ba", "4i", 0.2482, 0, 0.7448], ["Sr", "2a", 0, 0, 0], ["Te", "2d", 0, 0.5, 0.5], ["O", "4i", 0.2786, 0, 0.2214], ["O", "8j", 0.0307, 0.2746, 0.3108]], "relaxed_in": "r²SCAN", "starting_structure": "a calculated one from the Open Quantum Materials Database"}, "values": {"filled_shells": {"Ba 5p": {"electrons_per_atom": 5.9, "centre_eV": -10.73, "lower_mark_eV": -10.9, "upper_mark_eV": -10.4}, "Te 5s": {"electrons_per_atom": 0.7, "centre_eV": -8.36, "lower_mark_eV": -10.1, "upper_mark_eV": -8.2}, "Te 5p": {"electrons_per_atom": 1.2, "centre_eV": -4.5, "lower_mark_eV": -4.8, "upper_mark_eV": -4.3}, "O 2p": {"electrons_per_atom": 5.2, "centre_eV": -1.63, "lower_mark_eV": -4.6, "upper_mark_eV": -0.3}}, "shares_within_0.3_eV_of_the_valence_band_top_percent": {"O 2p": 95, "Ba 5d": 2, "the rest": 2}, "shares_within_0.3_eV_of_the_conduction_band_bottom_percent": {"O 2p": 32, "Te 5s": 21, "Ba 5d": 1, "the rest": 46}, "shares_of_the_highest_filled_state_percent": {"O 2p": 96, "Ba 5d": 2, "the rest": 1}, "shares_of_the_lowest_empty_state_percent": {"O 2p": 28, "Te 5s": 20, "the rest": 52}}, "ground_state": {"method": "r²SCAN", "program": "our DFT code", "energy_above_hull_meV_per_atom": 0, "magnetic_order": "none"}, "notes_on_the_results": {"notes": ["The highest energy at which Ba 5p holds most of the states is −10.55 eV, and the next band begins 1.80 eV above that.", "The rest of the states lies in shells that aren't named, such as most elements' outer s, or in no orbital, as between the atoms. At the conduction-band bottom it is so large that the named shells are a poor description. Most metals' empty p shells aren't projected on, so their neighbours' counts and shares take in part of that weight."]}, "run_times": {"this_property": ["Our DFT code, r²SCAN single point with density of states, 2 runs (10 atoms, 5×5×5 k-mesh, 11×11×11 k-mesh for the density of states): 24 to 25 s each on 16 vCPUs (AMD EPYC).", "Of these, the runs added for the analysis of the shells (methods run: r²SCAN) used 6.4 vCPU-minutes.", "Of these, the runs added for the analysis of the band edges (methods run: r²SCAN) used 6.7 vCPU-minutes.", "A calculation may also rest on runs that weren't added for it."]}}